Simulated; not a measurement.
{"formula": "Na3LiTc2O6", "space_group": "C2/m", "property": "band gap", "method": {"name": "HSE06, without phonons or spin–orbit coupling", "program": "dft", "known_error": "In our one test on a magnet of a 4d or 5d metal HSE06's gap was about 2 eV wider than the measured one, and in 44 magnetic insulators of 3d metals it missed by 0.7 eV on average."}, "notes": ["HSE06's band edges were sought on its k-mesh, at points where the ground state's bands lie at or near their edges, and where its own levels pointed to a narrower gap. So a place that symmetry doesn't fix is usually taken from those bands, and is only rough.", "Excitations within a partly filled d shell can absorb light far below this gap.", "Coordinates of k are in the reciprocal axes of the conventional cell.", "The remaining notes are on the crystal's structure and ground state.", "r²SCAN can choose the wrong magnetic order, or give one to a crystal that really has none."], "structure": {"cell": {"a": 5.272, "b": 9.142, "c": 5.608, "beta": 108.23}, "sites": [["Na", "2a", 0, 0, 0], ["Na", "4g", 0, 0.3412, 0], ["Li", "2d", 0, 0.5, 0.5], ["Tc", "4h", 0, 0.1674, 0.5], ["O", "4i", 0.2195, 0, 0.7054], ["O", "8j", 0.2442, 0.325, 0.7077]], "relaxed_in": "r²SCAN", "starting_structure": "a calculated one from the Open Quantum Materials Database"}, "values": {"band_gap_eV": 3.51, "gap_type": "indirect", "valence_top_at": "zone-boundary point k = (0, 1, 0)", "conduction_bottom_at": "near k = (0.33, 1, −0.31)", "least_direct_gap_eV": 3.6, "least_direct_gap_at": "near k = (0.23, 1, −0.1)"}, "ground_state": {"method": "r²SCAN", "program": "dft", "energy_above_hull_meV_per_atom": 0, "band_gap_eV": 2.14, "magnetic_order": "antiferromagnetic"}, "run_times": {"this_property": ["HSE06 single point with band energies (12 atoms, 4×4×4 k-mesh, bands at 4 k-points, spin-polarised): 26 s on 16 vCPUs (AMD EPYC)."]}}